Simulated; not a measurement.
{"formula": "Pd2ZrGe", "space_group": "Cmcm", "property": "Bader charges", "method": {"name": "r²SCAN, with Bader's analysis of the density", "program": "our DFT code", "known_error": "In our tests on over 100 crystals, our DFT code's and VASP's mean charges of an element differed by 0.01 e in the median, and by about 0.3 e at most, in perchlorates, where our DFT code's match a calculation with all the electrons."}, "notes": ["A Bader charge is not an oxidation state: in a salt it's usually smaller, and in an alloy it also counts how the atoms share the space.", "Our own script averages the atoms' charges, and gives any maximum of the density on a bond between two like atoms of a non-metal or metalloid to those atoms.", "Electrons between the atoms, as in an electride, count as an atom's unless the density has a maximum there."], "values": {"mean_charges_e": {"Pd": -0.78, "Zr": 1.73, "Ge": -0.18}, "mean_basin_volumes_Å3": {"Pd": 18.8, "Zr": 14.1, "Ge": 15.1}}, "structure": {"cell": {"a": 3.833, "b": 9.86, "c": 7.066}, "sites": [["Pd", "8f", 0, 0.1341, 0.0525], ["Zr", "4c", 0, 0.4455, 0.25], ["Ge", "4c", 0, 0.7305, 0.25]], "relaxed_in": "r²SCAN", "starting_structure": "a calculated one from the Alexandria database"}, "ground_state": {"method": "r²SCAN", "program": "our DFT code", "energy_above_hull_meV_per_atom": 90, "magnetic_order": "none"}, "run_times": {"this_property": ["Our DFT code, r²SCAN single point with Bader charges (8 atoms, 750 k-points): 41 s on 4 vCPUs (AMD EPYC)."]}}